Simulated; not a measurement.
{"formula": "La2CuGaSe5", "space_group": "Cmc2_1", "property": "point defect", "of": {"defect": "Ga on Cu's site"}, "method": {"name": "HSE06 supercell at one k-point, with the atoms held where r²SCAN+rVV10 left them after a search in PBEsol, and corrected for its size", "program": "VASP 6.6.1, with our DFT code for the band gap and the permittivities, and pydefect 0.10.1 for the correction"}, "notes": ["Charges from +2 to 0 were calculated, in a supercell of 54 atoms whose images lie 10.9 Å apart. There, at one mean-value k-point, away from Γ, VASP relaxed eleven defect structures with PBEsol, and then, with r²SCAN+rVV10, the best at each charge that the defect held. A relaxation stops, often at its first step in the second functional, once it is predicted to gain under 4 meV more in the first or 8 meV in the second, and that gain is counted. One that runs out of steps may have up to 50 meV left. The size correction (after Kumagai and Oba) uses a static permittivity of 16.7 to 18.6 by axis.", "Only the nearest neighbours are listed, so longer bonds may be left out.", "The remaining notes are on the crystal's structure and ground state.", "r²SCAN+rVV10 puts Cu's and Ag's filled d levels too high, so such a compound's gap is typically 0.6 to 1.1 eV too narrow, and can close."], "caution": "Some of these results are doubtful; see the notes after them.", "structure": {"cell": {"a": 4.085, "b": 17.989, "c": 11.919}, "sites": [["La", "4a", 0, 0.1174, 0], ["La", "4a", 0, 0.1323, 0.3838], ["Cu", "4a", 0, 0.2457, 0.6018], ["Ga", "4a", 0, 0.4259, 0.2312], ["Se", "4a", 0, 0.0434, 0.6251], ["Se", "4a", 0, 0.2933, 0.0264], ["Se", "4a", 0, 0.3136, 0.3373], ["Se", "4a", 0, 0.3614, 0.6894], ["Se", "4a", 0, 0.4992, 0.903]], "relaxed_in": "r²SCAN+rVV10", "starting_structure": "a calculated one from the Alexandria database"}, "values": {"host_band_gap_eV": 1.4, "stable_charges": [2, 1, 0], "further_charges_may_be_stable": true, "transition_levels": [{"charges": "+2/+1", "above_valence_band_eV": 1.04, "below_conduction_band_eV": 0.37}, {"charges": "+1/0", "above_valence_band_eV": 1.21, "below_conduction_band_eV": 0.19}]}, "ground_state": {"method": "r²SCAN+rVV10", "program": "our DFT code", "energy_above_hull_meV_per_atom": 43, "magnetic_order": "none"}, "notes_on_the_results": {"notes": ["VASP then ran HSE06 on three of the defect's structures and on the perfect cell, with the atoms held. Those are the states that were stable in r²SCAN or might become so, and the hybrid hasn't tested any other charge. The valence-band top is the perfect cell's highest level, moved by r²SCAN's step from its k-point to the true top, and the gap of 1.4 eV is HSE06's by our DFT code.", "As the Fermi level rises through the gap, the defect's charge goes from +2 to +1, then 0. (+2/+1) lies 1.04 eV above the valence-band top and 0.37 eV below the conduction-band bottom. (+1/0) lies 1.21 eV above the valence-band top and 0.19 eV below the conduction-band bottom. No negative state was found to be stable in the gap.", "Counting from the valence-band top, the study from r²SCAN+rVV10's energies, in the same gap, has (+2/+1) at 0.96 eV; (+1/0) at 1.18 eV.", "At a charge of +2, it has 5 Se at 2.43 to 2.64 Å, where Cu had 3 Se at 2.34 Å, and lies 1.0 Å off the site. At a charge of +1, with one unpaired electron and 44% of the atoms' spin on one Ga, it has 5 Se at 2.50 to 2.74 Å, where Cu had 3 Se at 2.34 Å, and lies 1.1 Å off the site. At a charge of 0, it has 6 Se at 2.67 to 3.11 Å, where Cu had 3 Se at 2.34 Å, and lies 1.1 Å off the site.", "Much of the conduction-band bottom lies on La, whose 4f levels r²SCAN+rVV10 misplaces, so the defect's levels are less sure than usual. No run was made at a negative charge, since the search stops where PBEsol shows no level of the defect's own for more electrons, so such a state isn't ruled out.", "The charge +1 is stable by only 0.08 eV, which is within this method's error, so it may not be stable at all."], "on_the_method": {"known_error": "This sort of defect wasn't checked systematically, but donors' levels deeper than 0.1 eV were 0.3 eV from measured ones on average, and anion vacancies' 0.5 eV."}}, "run_times": {"this_property": ["Our DFT code, r²SCAN single point, 2 runs (18 atoms): 20 s (24 k-points) and 55 s (120 k-points) on 4 vCPUs (AMD EPYC).", "Our DFT code, r²SCAN single point with band energies (18 atoms, 81 k-points, bands at 86 k-points): 35 s on 16 vCPUs (AMD EPYC).", "Our DFT code, r²SCAN single point with band energies, 2 runs (18 atoms, 81 k-points, bands at 4 k-points): 42 to 49 s each on 4 vCPUs (AMD EPYC).", "Our DFT code, HSE06 single point (18 atoms, 60 k-points): 5.3 min on 32 vCPUs (AMD EPYC).", "Our DFT code, r²SCAN DFPT Γ-point phonons, permittivity and Born charges with their ground state (18 atoms, 81 k-points, 192-point k-mesh for the density and further k-points of its own for the field's response): 5.6 min on 16 vCPUs (AMD EPYC).", "pydefect, finite-size charge corrections, 10 runs: 2 to 4 s each on 4 vCPUs, summing to 24 s.", "Its runs, timed or not, include those on the perfect crystal, and the semilocal search for the defect's structures."]}}